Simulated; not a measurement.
{"formula": "K2LiGaBi2", "space_group": "Ibam", "property": "effective masses", "method": {"name": "r²SCAN+rVV10 without spin–orbit coupling or phonons, as the bare bands' conductivity masses, averaged over each edge's carriers at 300 K", "program": "The DFT code and BoltzTraP2 26.3.1", "known_error": "In our tests on two lead chalcogenides, of whose gaps spin–orbit coupling takes much, masses without it were about four times the measured ones or more."}, "notes": ["A carrier's mass is the harmonic mean over directions.", "The distance to the next band is the least at one k-point, among the states within 0.1 eV of the edge.", "Coordinates of k are in the reciprocal axes of the conventional cell.", "The remaining notes are on the crystal's structure and ground state.", "Without spin–orbit coupling, the gap in r²SCAN+rVV10 of a compound of Pb, Bi or Po can be far wider than the real one, as it is in PbTe and Bi₂Te₃.", "With spin–orbit coupling a gap in r²SCAN+rVV10 is usually too narrow, so it needn't be nearer the real one than the gap without."], "caution": "Some of these results are doubtful; see the notes after them.", "structure": {"cell": {"a": 6.798, "b": 15.937, "c": 6.923}, "sites": [["K", "8j", 0.2397, 0.167, 0], ["Li", "4a", 0, 0, 0.25], ["Ga", "4b", 0.5, 0, 0.25], ["Bi", "8j", 0.2306, 0.4004, 0]], "relaxed_in": "r²SCAN+rVV10", "starting_structure": "a calculated one, made by putting other elements into a structure from the Materials Project or the Crystallography Open Database and relaxing it with the learned potential PET-OMat"}, "values": {"electron_mass_mₑ": 0.77, "electron_masses_by_direction_mₑ": {"along a": 0.43, "along b": 1.1, "along c": 1.5}, "electron_density_of_states_mass_mₑ": 0.86, "effective_density_of_conduction_states_at_300_K_per_cm3": 2e+19, "conduction_bottom_at": "zone-boundary point k = (0, 1, 0)", "distance_to_the_next_conduction_band_eV": 1.08, "hole_mass_mₑ": 0.53, "hole_masses_by_direction_mₑ": {"along a": 0.28, "along c": 0.48, "along b": 30}, "hole_density_of_states_mass_mₑ": 1.1, "effective_density_of_valence_states_at_300_K_per_cm3": 3e+19, "valence_top_at": "Γ", "distance_to_the_next_valence_band_eV": 0.07}, "ground_state": {"method": "r²SCAN+rVV10", "program": "dft", "energy_above_hull_meV_per_atom": 0, "magnetic_order": "none"}, "notes_on_the_results": {"notes": ["Spin–orbit coupling, which is left out, takes much of HSE06's gap, so the real masses may be far from these, and even several times lighter.", "With spin–orbit coupling HSE06 leaves little or no gap, so the real crystal may be a semimetal without these band edges.", "The remaining notes are on the crystal's structure and ground state.", "Spin–orbit coupling takes the ground state's density of states at the Fermi level from 0.00 to 0.07 per eV per atom."]}, "run_times": {"this_property": ["r²SCAN+rVV10 single point with band energies, 6 runs (12 atoms, 64 k-points): from 5 s (bands at 32 k-points) to 25 s (bands at 257 k-points) on 16 vCPUs, summing to 90 s.", "BoltzTraP2, band interpolation and Boltzmann transport (12 atoms, 5 bands, 713 irreducible k-points): 17 s on 4 vCPUs (AMD EPYC).", "Together these used 25 vCPU-minutes."]}}